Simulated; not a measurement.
{"formula": "LaIrAl11", "space_group": "C2/m", "property": "optical response and colour of a metal", "method": {"name": "r²SCAN", "program": "dft", "known_error": "In our tests on 21 metals, its reflectance near 633 nm missed the measured one by 4 percentage points in the median, but by 19 to 28 in copper, TiN and AuAl₂, and in an earlier test by 38 in VN."}, "notes": ["The spectrum is that of independent particles, without local fields or spin–orbit coupling. The free electrons' damping isn't calculated, but taken as 0.1 eV. The transitions between bands are smeared by 0.1 eV, and their lifetimes, which would smooth peaks and dips, are left out.", "A reflectance is a flat surface's at normal incidence, and the colour is that of its mirror reflection in daylight. They and ε are means over polarisations. The film is free-standing and has that mean ε, and the sunlight is AM1.5G. The sphere is far smaller than the wavelength, and a value for a range is a mean over photon energy.", "r²SCAN misplaces the f levels of La, so the transitions from or to them are unreliable.", "The lowest plasmon is taken as the first energy at which ε₁ rises through zero with an ε₂ under 2, or under 5 if that zero is sharp. The strongest peak of energy loss can lie far higher. Over 8 eV ε₁ often grazes zero, so the plasmon can be many eV wide, and another zero could have counted. Its energy hasn't been tested against measurement."], "values": {"unscreened_plasma_energy_of_free_electrons_eV": 5.39, "least_unscreened_plasma_energy_over_polarisations_eV": 4.36, "polarisation_of_plasmon_and_onset": "in the direction in which the crystal conducts best", "lowest_plasmon_eV": 15.51, "interband_onset_eV": null, "reflectance_percent": {"450 nm": 69, "550 nm": 73, "633 nm": 75, "650 nm": 75}, "permittivity_at_633_nm": {"ε1": -22, "ε2": 31}, "interband_ε2": {"0.5 eV": 142, "0.75 eV": 97, "1 eV": 68, "1.25 eV": 56, "1.5 eV": 46, "2 eV": 29, "3 eV": 16, "5 eV": 6.3}, "plasmonic_quality_−ε1/ε2_at_633_nm": 0.7, "colour_CIELAB": {"L*": 88, "a*": 0, "b*": 3, "C*": 3}, "sunlight_absorbed_by_an_opaque_piece_percent": 25, "daylight_through_a_10_nm_film_percent": 14, "width_of_hyperbolic_range_eV": 0.0, "absorption_of_a_small_sphere_in_water_um2_per_um3": {"400 to 700 nm": 9.8, "700 to 1350 nm": 2.3}, "mean_interband_ε2_from_800_to_2500_nm": 77}, "structure": {"cell": {"a": 5.185, "b": 12.668, "c": 7.233, "beta": 110.4}, "sites": [["La", "2a", 0, 0, 0], ["Ir", "2d", 0, 0.5, 0.5], ["Al", "2c", 0, 0, 0.5], ["Al", "4e", 0.25, 0.25, 0], ["Al", "8j", 0.1114, 0.3893, 0.2321], ["Al", "8j", 0.1837, 0.175, 0.3597]], "relaxed_in": "r²SCAN", "starting_structure": "a calculated one from the Alexandria database"}, "ground_state": {"method": "r²SCAN", "program": "dft", "energy_above_hull_meV_per_atom": 42, "magnetic_order": "none"}, "notes_on_the_results": {"notes": ["The free electrons' plasma energy is 5.39 eV (6.3 at 37° from c, 5.4 at 16° from a and 4.4 along b). The plasmon is given for light polarised in the direction in which the crystal conducts best. With the transitions between bands, the lowest plasmon lies at 15.51 eV, where that polarisation's ε₁ rises through zero and ε₂, with the free electrons' part, is 0.26.", "For light polarised in the direction in which the crystal conducts best, the ε₂ of the transitions between bands is already over 1 at 0.3 eV, the lowest energy that is looked at, so no onset is given. A clear window, in which it stays under 1 just above the plasmon, is looked for only where the plasmon lies under 5 eV.", "At 633 nm, depending on the polarisation, the reflectance runs from 70 to 79%, a contrast of 9 points.", "The absorption of a small sphere of it in water has no strong, clear peak between 0.5 and 5 eV, but rises to 65 μm² per μm³ by 5 eV. The sphere's plasmon needs ε₁ near −3.5 and a small ε₂."]}, "run_times": {"this_property": ["r²SCAN single point with independent-particle optics (13 atoms, 324 k-points, 116 bands, k·p interpolation between the k-points): 44 s on 16 vCPUs (AMD EPYC)."]}}